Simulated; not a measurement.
{"title": "Selective deposition: binding and first reactions of SiMe₃(NMe₂) [(dimethylamino)trimethylsilane] on amorphous SiO₂ with 4.1 F per nm²", "notation": "A star marks what is bound to the surface. Me is methyl and NMe₂ is dimethylamido.", "series": [{"series": "Selective deposition: SiMe₃(NMe₂) [(dimethylamino)trimethylsilane] on each surface", "what_changes": "the surface"}, {"series": "Selective deposition: each inhibitor on amorphous SiO₂ with 4.1 F per nm²", "what_changes": "the inhibitor"}], "method": {"slab": "The slab was cut from a glass that the learned potential PET-MAD-S 1.6 quenched from the melt, and that r²SCAN+rVV10 relaxed to zero stress. Its lower part is held, and the cut bonds there are capped with H or OH. That potential chose which silanols to condense, and annealed the top, and r²SCAN+rVV10 then chose among several forms. F took the place of every silanol's OH, and one Si bears two. For this record DFT relaxed all but the 34 held atoms of the slab's 95 (Si₂₉H₆O₅₄F₆), in a periodic cell of 12.05 by 12.04 Å at 91° (1.45 nm²) that is 30 Å high.", "dft": "Plane-wave PAW DFT, with a cutoff of 570 eV (around which the plane waves fade out), the Γ point alone, Gaussian smearing of 0.01 eV and a dipole correction. Each gas is one molecule in a box, at the same cutoff. Structures were converged on r²SCAN+rVV10's own forces, to 0.03 eV/Å unless a doubt says otherwise, by our optimiser, in which a learned potential only chooses the next point. Each energy is then a single point with a search for lower electronic states, magnetic ones included. The values in HSE06-D3(BJ), optB88-vdW, rev-vdW-DF2 and ωB97M-V are such single points on r²SCAN+rVV10's structures, and not those methods' own minima or saddles.", "search_for_poses": "Poses of the whole molecule were proposed by the learned potential PET-MAD-S 1.6.0 and another learned potential, from 240 starts and by brief heating. DFT relaxed 7 of the lowest. The bound state is the lowest that stayed whole, of those and of the reactions' own starts, and a lower one may exist.", "search_for_reactions": "The sorts of reaction were chosen by rule, from the molecule's groups and the face's sites. Each was searched with the potential PET-MAD (PET-MAD-S 1.6, learned from r²SCAN without spin), with D3(BJ) added, from many docked starts at a few sites of each kind and from the lowest poses, by climbing from half-made bonds and by driving them. A second search with a learned potential proposed further paths. DFT followed the likeliest paths of the likeliest sorts, going by their tops and by how firmly their products are held. A product is its own path's, and a lower one may lie at another site. A saddle has a negative curvature in DFT, and was followed down on both sides. No barrier was searched for between the gas, the bound state and a path's own start, unless its outcome or doubts say so. A lower path, or another reaction altogether, may exist.", "warnings": "The optimiser's points go through the program's interface for dynamics, which can warn of a trajectory's energy whenever the search jumps to an unrelated structure. A real change of electronic state at a given structure shows against its single point, and is then listed as a doubt.", "states": "All of these are r²SCAN+rVV10's, unless a key names another method. An atom's number is its place in the cell, and a bonded neighbour is any atom within about 1.3 times the sum of the covalent radii, which at a saddle can be a mere contact. Energies count from the surface before the step, with any arriving gas far away. An imaginary wavenumber is from DFT's curvature along a direction that the optimiser's model gave, so its size is a lower limit. A slab's gap and edges are those of the whole thin slab at its k-points, surface states and underside included, so they aren't the material's own. Where a molecule has no bound empty level, its LUMO is a state of its box. The dipole is the whole cell's, and is positive where its positive end is on top. Positions are those of the molecule and the atoms that hold it, with the vacuum along +z."}, "known_errors": ["This method's transition states missed our check against measurements: r²SCAN+rVV10 put 18 of 19, mostly of small molecules on silicon and metals, lower against the gas than experiments do, and was off by 0.38 eV on average (76% of their mean size, or 3.7 decades in a rate at 250 °C), and rev-vdW-DF2 by 0.30 eV (59%). A second check judged r²SCAN+rVV10's mean errors by pass marks that we fixed beforehand. Its measurements are mostly of small molecules, and its desorptions mostly of weakly bound ones, near 200 K. The 55 free-energy barriers to desorption from metals were 22% off, mostly too high, which passes, but is no better than guessing one value for all (rev-vdW-DF2 was 30% off, mostly too low, and misses). Without Au and Ag r²SCAN+rVV10's error is 32%, which would miss. The 31 on bare oxides and graphite were 18% off, which passes (rev-vdW-DF2 was 29% off, and misses). The 20 prefactors of desorption were 1.5 decades off, mostly too high, which only just passes, but is no better than guessing one value for all. The 16 free-energy barriers to a first reaction on metals were 26% off, mostly too low, which misses (rev-vdW-DF2 was 26% off, mostly too low, and misses). The 14 free-energy barriers to a layer's decomposition on metals were 51% off, mostly too high, which misses, and is no better than guessing one value for all (rev-vdW-DF2 was 50% off, and misses). The worst was four times too high, in a perfect layer that left its fragments no free site, and 3 more layers gave no value. The 10 chances that a precursor reacts at a collision were 4.2 decades off, too high in 8, which misses, and is no better than guessing one value for all (rev-vdW-DF2 was 4.0 decades off, too high in 8, and misses). About half of those references are our estimates from the dose that saturates a face, whereas the calculation is for its best site. The 12 chances that H₂ or CH₄ reacts at a collision with a metal were 1.6 decades off, too high in 12, which passes (rev-vdW-DF2 was 1.0 decades off, too high in 10, and passes). The 43 full layers' densities were 27% off, which misses. On metals the outcome was right for 42 of 43 molecules that react on heating, and 18 of 27 that leave whole, which misses. Another 5 of its slowest cases hadn't ended. No rate was checked for a precursor of Mo, Ru or Hf, on a native oxide, or for any precursor on a layer.", "In r²SCAN+rVV10, 39 bound states moved by 0.02 eV on average (1% of the binding), and by 0.2 eV at most. The tops of 34 fastest reactions moved by 0.11 eV (11% of the barrier): four were lower by 0.1 to 0.5 eV, and three were higher, the worst by 0.8 and 1.2 eV. Once a slower reaction's top fell by 0.5 eV, which made it the fastest. Both searches share their potentials and their rules for sites, so they can miss the same path.", "Outside the rates, energies are electronic ones, extrapolated to no smearing, with no zero-point, thermal or entropy terms and no spin–orbit coupling. They hold for this slab and coverage, and the slab's size wasn't varied for this case.", "The face is one ideal slab, without steps, defects or impurities other than any that its description names, and it carries one such molecule in each cell.", "These are calculated steps on ideal slabs, and no forecast of whether or where a film grows, even where the methods agree. A rule that we built on such steps called 22 of 50 published cases of selective deposition rightly (44%), where always saying “no selectivity” gets 25.", "The fluorinated SiO₂ slab isn't in its lowest form. The values here count from the slab as it was prepared, unless they say otherwise."], "binding": {"value": {"quantity": "adsorption energy, which is negative where it binds. With its sign turned it's the barrier to desorption, if none lies in the way of adsorption", "eV": {"r²SCAN+rVV10": -0.66, "HSE06-D3(BJ)": -0.76, "optB88-vdW": -0.9, "rev-vdW-DF2": -0.58, "ωB97M-V": -0.72}, "agreement": "The slab's 5 methods with dispersion agree on the sign, and span 0.32 eV, or 48% of r²SCAN+rVV10's value."}, "relaxed_poses_above_the_lowest_in_r²SCAN+rVV10_eV": "0.00, 0.00, 0.00, 0.00, 0.13, 0.16, 0.16. These are the relaxations' own energies, before any search for a lower magnetic state.", "held_by": "no bond or hydrogen bond, going by distances", "shortest_distances_Å": {"its H to the face's O": 2.51}, "states": {"the surface alone": {"bonded_neighbours_Å": {"O56": "Si62 1.63, Si41 1.64", "F92": "Si72 1.56"}, "bader_charges_e": {"O56": -1.67, "F92": -0.85}, "gap_eV": {"r²SCAN+rVV10": 6.5, "HSE06-D3(BJ)": 7.66}, "band_edges_from_the_vacuum_eV": {"r²SCAN+rVV10": {"highest_filled": -8.84, "lowest_empty": -2.34}, "HSE06-D3(BJ)": {"highest_filled": -9.82, "lowest_empty": -2.16}}, "dipole_e_Å": -0.89}, "the free molecule": {"bonded_neighbours_Å": {"Si96": "N110 1.73, C97 1.87, C101 1.87, C105 1.88", "H106": "C105 1.09", "H108": "C105 1.09"}, "bader_charges_e": {"Si96": 3.02, "H106": -0.01, "H108": -0.01}, "homo_lumo_gap_eV": {"r²SCAN+rVV10": 4.76, "HSE06-D3(BJ)": 5.12}}, "the bound molecule": {"bonded_neighbours_Å": {"O56": "Si62 1.63, Si41 1.64", "F92": "Si72 1.56", "Si96": "N110 1.74, C105 1.87, C101 1.87, C97 1.87", "H106": "C105 1.09", "H108": "C105 1.09"}, "bader_charges_e": {"O56": -1.68, "F92": -0.86, "Si96": 3.01, "H106": 0.01, "H108": 0.01, "sum over the atoms from the gas": 0.04}, "gap_eV": {"r²SCAN+rVV10": 3.03, "HSE06-D3(BJ)": 3.9}, "dipole_e_Å": -0.77}}, "vibrations": {"method": "r²SCAN+rVV10, harmonic, with imaginary wavenumbers written as negative", "moving_atoms": "C5H15NSi", "zero_point_energy_less_the_reactants_eV": 0.04, "wavenumbers_per_cm": [3122, 3115, 3104, 3099, 3097, 3092, 3090, 3090, 3024, 3017, 3012, 3010, 3003, 2932, 2924, 1517, 1499, 1481, 1472, 1467, 1456, 1453, 1451, 1445, 1441, 1437, 1430, 1288, 1270, 1263, 1259, 1174, 1163, 1116, 1078, 984, 863, 849, 844, 764, 748, 691, 681, 673, 663, 586, 382, 335, 331, 265, 265, 247, 230, 222, 210, 194, 183, 175, 147, 114, 110, 66, 54, 43, 33, 29]}, "positions_Å": "Si41 1.31 3.32 11.66; O56 1.72 4.59 12.61; Si62 1.18 6.12 12.74; Si72 8.54 5.70 14.51; F92 7.38 5.81 15.55; Si96 3.24 3.88 16.00; C97 4.22 3.02 17.35; H98 4.54 2.02 17.03; H99 5.12 3.58 17.61; H100 3.62 2.90 18.25; C101 1.73 2.84 15.64; H102 2.05 1.86 15.29; H103 1.09 3.29 14.88; H104 1.12 2.68 16.53; C105 4.33 4.06 14.49; H106 3.93 4.77 13.77; H107 4.42 3.10 13.98; H108 5.33 4.39 14.77; C109 3.72 6.56 16.41; N110 2.75 5.49 16.49; C111 1.97 5.58 17.71; H112 4.25 6.54 15.45; H113 4.48 6.52 17.21; H114 3.22 7.53 16.50; H115 1.25 4.77 17.78; H116 1.40 6.52 17.73; H117 2.60 5.56 18.61"}, "reactions": [{"sort": "scission of its Si–NMe₂ bond", "equation": "SiMe₃(NMe₂) → SiMe₃* + NMe₂*, opening one of the face's Si–O bonds", "reacting_bonds": {"where_the_path's_search_began": "with the molecule's Si brought to an O atom bonded to two Si, and its N to a Si atom bonded to four O, across the bond between those", "bonds_to_form": ["Si96–O80", "N110–Si75"], "bonds_to_break": ["Si96–N110", "O80–Si75"]}, "outcome": "One saddle was found on the path. At the path's start the molecule had already made a five-fold adduct with the face. Driven back in DFT, that crossed a saddle at about -0.20 eV in r²SCAN+rVV10, which isn't clearly above the rest of the path. The product has a lower form, which a learned potential found and DFT relaxed, and the way to it wasn't calculated. The reaction energy is that form's.", "doubts": ["Some of these results are doubtful; see the notes after them."], "values": [{"quantity": "barrier, from the bound molecule to the highest saddle", "eV": {"r²SCAN+rVV10": 1.01, "HSE06-D3(BJ)": 1.14, "optB88-vdW": 1.16, "rev-vdW-DF2": 1.03, "ωB97M-V": 1.01}, "agreement": "The slab's 5 methods with dispersion span 0.15 eV, or 15% of r²SCAN+rVV10's value."}, {"quantity": "energy of the highest saddle, from the reactants apart", "eV": {"r²SCAN+rVV10": 0.35, "HSE06-D3(BJ)": 0.38, "optB88-vdW": 0.26, "rev-vdW-DF2": 0.45, "ωB97M-V": 0.28}, "agreement": "The slab's 5 methods with dispersion agree on the sign, and span 0.19 eV, or 54% of r²SCAN+rVV10's value."}, {"quantity": "reaction energy with all the products on the surface, from the reactants apart", "eV": {"r²SCAN+rVV10": -1.21, "HSE06-D3(BJ)": -1.28, "optB88-vdW": -1.39, "rev-vdW-DF2": -1.08, "ωB97M-V": -1.28}, "agreement": "The slab's 5 methods with dispersion agree on the sign, and span 0.31 eV, or 26% of r²SCAN+rVV10's value."}], "states": [{"state": "the path's start", "is": "a minimum", "energy_eV": -0.31, "lengths_Å": {"Si96–O80": 2.64, "N110–Si75": 2.05, "Si96–N110": 1.87, "O80–Si75": 1.69}, "bonded_neighbours_Å": {"Si75": "O73 1.65, O64 1.66, O80 1.69, O89 1.74, N110 2.05", "O80": "Si79 1.59, Si75 1.69", "Si96": "C105 1.85, C97 1.87, C101 1.88, N110 1.87", "N110": "C109 1.49, C111 1.49, Si96 1.87, Si75 2.05"}, "bader_charges_e": {"Si75": 3.33, "O80": -1.67, "Si96": 2.97, "N110": -1.52, "sum over the atoms from the gas": 0.1}, "gap_eV": {"r²SCAN+rVV10": 5.97, "HSE06-D3(BJ)": 6.92}, "dipole_e_Å": 0.03}, {"state": "the saddle", "is": "a saddle", "energy_eV": 0.35, "lengths_Å": {"Si96–O80": 1.81, "N110–Si75": 1.8, "Si96–N110": 2.29, "O80–Si75": 1.99}, "angles_deg": {"N110–Si96–O80": 68, "Si75–O80–Si96": 109, "Si96–N110–Si75": 98, "O80–Si75–N110": 76}, "imaginary_wavenumber_per_cm": 42, "bonded_neighbours_Å": {"Si75": "O73 1.65, O64 1.66, O89 1.69, O80 1.99, N110 1.80", "O80": "Si79 1.62, Si96 1.81, Si75 1.99", "Si96": "O80 1.81, C105 1.87, C101 1.88, C97 1.90, N110 2.29", "N110": "C109 1.47, C111 1.48, Si75 1.80, Si96 2.29"}, "bader_charges_e": {"Si75": 3.32, "O80": -1.69, "Si96": 2.99, "N110": -1.48, "sum over the atoms from the gas": 0.12}, "gap_eV": {"r²SCAN+rVV10": 4.54, "HSE06-D3(BJ)": 5.37}, "dipole_e_Å": -0.3}, {"state": "the path's end", "is": "a minimum", "energy_eV": -0.97, "lengths_Å": {"Si96–O80": 1.68, "N110–Si75": 1.7, "Si96–N110": 3.98, "O80–Si75": 3.97}, "bonded_neighbours_Å": {"Si75": "O73 1.62, O64 1.63, O89 1.65, N110 1.70", "O80": "Si79 1.59, Si96 1.68", "Si96": "O80 1.68, C101 1.86, C97 1.86, C105 1.86", "N110": "C111 1.46, C109 1.46, Si75 1.70"}, "bader_charges_e": {"Si75": 3.32, "O80": -1.69, "Si96": 3.05, "N110": -1.53, "sum over the atoms from the gas": 0.11}, "gap_eV": {"r²SCAN+rVV10": 4.26, "HSE06-D3(BJ)": 5.18}, "dipole_e_Å": -0.31}, {"state": "the settled product", "bonded_neighbours_Å": {"Si75": "O64 1.63, O73 1.63, O89 1.65, N110 1.68", "O80": "Si79 1.59, Si96 1.68", "Si96": "O80 1.68, C101 1.86, C97 1.86, C105 1.86", "N110": "C111 1.45, C109 1.46, Si75 1.68"}, "bader_charges_e": {"Si75": 3.32, "O80": -1.69, "Si96": 3.05, "N110": -1.57}, "gap_eV": {"r²SCAN+rVV10": 4.16, "HSE06-D3(BJ)": 5.07}, "dipole_e_Å": -0.34}], "positions_Å": {"the saddle": "O64 -0.25 9.23 13.96; O73 2.10 9.68 14.36; Si75 1.01 8.52 14.78; Si79 -1.06 6.19 14.75; O80 -0.35 7.35 15.64; O89 1.67 7.15 14.07; Si96 -0.72 7.98 17.29; C97 -2.28 6.92 17.59; H98 -2.13 5.84 17.50; H99 -2.58 7.10 18.62; H100 -3.12 7.21 16.96; C101 0.17 7.55 18.89; H102 -0.58 7.54 19.68; H103 0.96 8.24 19.18; H104 0.59 6.54 18.85; C105 -1.47 9.68 17.14; H106 -0.80 10.53 17.18; H107 -2.19 9.79 17.96; H108 -2.05 9.74 16.21; C109 1.74 10.04 17.02; N110 1.32 8.71 16.55; C111 2.38 7.73 16.91; H112 1.15 10.82 16.55; H113 2.79 10.22 16.81; H114 1.58 10.09 18.10; H115 2.05 6.71 16.72; H116 2.62 7.83 17.96; H117 3.29 7.92 16.33", "the settled product": "O64 0.01 9.19 13.51; O73 2.26 9.55 14.77; Si75 1.03 8.49 14.57; Si79 -1.09 5.37 14.56; O80 0.04 5.04 15.63; O89 1.69 7.10 13.98; Si96 0.61 3.79 16.60; C97 -0.84 3.17 17.57; H98 -1.69 2.90 16.93; H99 -0.58 2.28 18.15; H100 -1.18 3.94 18.26; C101 1.42 2.54 15.48; H102 1.69 1.64 16.04; H103 2.34 2.96 15.05; H104 0.77 2.24 14.66; C105 1.92 4.45 17.75; H106 1.53 5.14 18.49; H107 2.72 4.94 17.20; H108 2.36 3.61 18.28; C109 -0.99 8.94 16.40; N110 0.19 8.20 16.00; C111 0.92 7.66 17.13; H112 -1.57 9.25 15.54; H113 -0.74 9.84 16.99; H114 -1.63 8.30 17.02; H115 1.79 7.09 16.79; H116 0.28 6.98 17.70; H117 1.27 8.45 17.81"}, "notes_on_the_results": {"doubts": ["Its top has no imaginary vibration among the atoms that were moved, so it's very flat, or needs more of the face to move."]}}, {"sort": "a swap of its NMe₂ for the face's F", "equation": "F* + SiMe₃(NMe₂) → NMe₂* + SiMe₃F", "reacting_bonds": {"where_the_path's_search_began": "in place of a F atom bonded to one Si", "bonds_to_form": ["Si96–F92", "N110–Si72"], "bonds_to_break": ["F92–Si72", "Si96–N110"]}, "outcome": "One saddle was found on the path.", "values": [{"quantity": "barrier, from the bound molecule to the highest saddle", "eV": {"r²SCAN+rVV10": 1.1, "HSE06-D3(BJ)": 1.23, "optB88-vdW": 1.19, "rev-vdW-DF2": 1.13, "ωB97M-V": 1.09}, "agreement": "The slab's 5 methods with dispersion span 0.14 eV, or 13% of r²SCAN+rVV10's value."}, {"quantity": "energy of the highest saddle, from the reactants apart", "eV": {"r²SCAN+rVV10": 0.44, "HSE06-D3(BJ)": 0.47, "optB88-vdW": 0.29, "rev-vdW-DF2": 0.55, "ωB97M-V": 0.37}, "agreement": "The slab's 5 methods with dispersion agree on the sign, and span 0.26 eV, or 59% of r²SCAN+rVV10's value."}, {"quantity": "reaction energy with all the products on the surface, from the reactants apart", "eV": {"r²SCAN+rVV10": -1.0, "HSE06-D3(BJ)": -1.11, "optB88-vdW": -1.26, "rev-vdW-DF2": -0.93, "ωB97M-V": -1.08}, "agreement": "The slab's 5 methods with dispersion agree on the sign, and span 0.33 eV, or 33% of r²SCAN+rVV10's value."}, {"quantity": "reaction energy with the by-product in the gas, from the reactants apart", "eV": {"r²SCAN+rVV10": -0.54, "HSE06-D3(BJ)": -0.58, "optB88-vdW": -0.64, "rev-vdW-DF2": -0.56, "ωB97M-V": -0.59}, "agreement": "The slab's 5 methods with dispersion agree on the sign, and span 0.10 eV, or 19% of r²SCAN+rVV10's value."}, {"quantity": "desorption energy of the by-product, which includes the surface's relaxation afterwards, with no barrier searched for", "eV": {"r²SCAN+rVV10": 0.46, "HSE06-D3(BJ)": 0.53, "optB88-vdW": 0.62, "rev-vdW-DF2": 0.38, "ωB97M-V": 0.49}, "agreement": "The slab's 5 methods with dispersion agree on the sign, and span 0.24 eV, or 52% of r²SCAN+rVV10's value."}], "states": [{"state": "the saddle", "is": "a saddle", "energy_eV": 0.44, "lengths_Å": {"Si96–F92": 1.82, "N110–Si72": 1.82, "F92–Si72": 1.87, "Si96–N110": 2.16}, "angles_deg": {"Si72–F92–Si96": 112, "N110–Si96–F92": 69, "F92–Si72–N110": 76, "Si96–N110–Si72": 100}, "imaginary_wavenumber_per_cm": 75, "bonded_neighbours_Å": {"Si72": "F93 1.60, F92 1.87, O60 1.63, O70 1.68, N110 1.82", "F92": "Si96 1.82, Si72 1.87", "Si96": "F92 1.82, C97 1.87, C105 1.88, C101 1.89, N110 2.16", "N110": "C109 1.48, C111 1.49, Si72 1.82, Si96 2.16"}, "bader_charges_e": {"Si72": 3.33, "F92": -0.9, "Si96": 3.0, "N110": -1.52}, "gap_eV": {"r²SCAN+rVV10": 4.75, "HSE06-D3(BJ)": 5.58}, "dipole_e_Å": -0.31}, {"state": "the path's end", "is": "a minimum", "energy_eV": -1.0, "lengths_Å": {"Si96–F92": 1.62, "N110–Si72": 1.67, "F92–Si72": 5.14, "Si96–N110": 5.03}, "bonded_neighbours_Å": {"Si72": "F93 1.60, O60 1.62, O70 1.63, N110 1.67", "F92": "Si96 1.62", "Si96": "F92 1.62, C101 1.85, C105 1.86, C97 1.86", "N110": "C109 1.45, C111 1.45, Si72 1.67"}, "bader_charges_e": {"Si72": 3.33, "F92": -0.89, "Si96": 3.06, "N110": -1.59}, "gap_eV": {"r²SCAN+rVV10": 4.17, "HSE06-D3(BJ)": 5.09}, "dipole_e_Å": -0.4}, {"state": "the surface after the step", "is": "a minimum", "lengths_Å": {"N110–Si72": 1.67}, "bonded_neighbours_Å": {"Si72": "F93 1.60, O60 1.62, O70 1.63, N110 1.67", "N110": "C109 1.45, C111 1.45, Si72 1.67"}, "bader_charges_e": {"Si72": 3.33, "N110": -1.59}, "gap_eV": {"r²SCAN+rVV10": 4.14, "HSE06-D3(BJ)": 5.06}, "band_edges_from_the_vacuum_eV": {"r²SCAN+rVV10": {"highest_filled": -6.12, "lowest_empty": -1.98}, "HSE06-D3(BJ)": {"highest_filled": -6.84, "lowest_empty": -1.78}}, "dipole_e_Å": -0.58}]}], "rates": {"about": "Rates are by transition-state theory, from each named method's energies on r²SCAN+rVV10's structures, with a value for each temperature. The spread is the range of the methods' logarithms. rev-vdW-DF2 and optB88-vdW are close kin, so their agreement shows little. Gases are ideal, with their translation, rigid rotation, symmetry number and spin. Calculated vibrations are r²SCAN+rVV10's harmonic ones, of the whole molecule and of the surface's light atoms that it engages. A small imaginary one counts as real, and any under 50 cm⁻¹ is raised to that. Estimated vibrations come from a rule of ours, which turns a gas's rigid motions into soft vibrations and is fitted to calculated ones, so their prefactors are only typical ones. On 919 calculated states, most of them outside that fit, it misses the free energy's thermal part by 12% on average (about 13-fold in a rate at 280 °C), and by far more with bulky ligands, so it's shifted to match a like calculated state where there is one. Every site is taken to cover 0.2 nm², to match the calculated one, to ignore its neighbours and to trap each molecule that strikes it while it's empty. Desorption follows from that by detailed balance. “At once” marks a constant over kT/h, about 10¹³ s⁻¹, where this theory fails and no spread is given. A reaction's rate is how fast an unreacted site is converted for good, if that were its only reaction. A product can fall back until its by-product leaves, or until a further step uses it up, which is assumed to take a second. Only the time that a site spends unreacted is counted, so a rate can exceed that step's. The rate includes the wait for a molecule, so it can't exceed the collisions, and methods that all reach that limit may still differ on the barrier. Tunnelling, other conformers and a weakly bound molecule's free gliding are left out, so the spread isn't the whole error. These are single steps on an ideal face, and not rates of growth.", "celsius": [150, 250, 350, 450], "gas_pressure_Pa": 10, "log10_collisions_with_a_site_per_second": [4.4, 4.3, 4.3, 4.3], "the_whole_molecule": {"vibrations": "calculated", "entropy_of_adsorption_J_per_mol_K_at_250_C_and_1_bar": -188, "desorption": {"log10_prefactor_per_second_at_250_C": 17.9, "arrhenius_activation_energy_eV_at_250_C": {"r²SCAN+rVV10": 0.54, "optB88-vdW": 0.78, "HSE06-D3(BJ)": 0.64, "ωB97M-V": 0.61}, "log10_rate_constant_per_second": {"r²SCAN+rVV10": [11.5, 12.7, "at once", "at once"], "rev-vdW-DF2": [12.3, "at once", "at once", "at once"], "optB88-vdW": [8.6, 10.4, 11.6, 12.4], "HSE06-D3(BJ)": [10.3, 11.8, 12.7, "at once"], "ωB97M-V": [10.7, 12.1, 13.0, "at once"], "spread": [3.7, null, null, null]}}, "log10_share_of_sites_taken_if_it_did_not_react": {"r²SCAN+rVV10": [-7.1, -8.4, -9.2, -9.8], "rev-vdW-DF2": [-8.0, -9.1, -9.8, -10.4], "optB88-vdW": [-4.2, -6.1, -7.3, -8.2], "HSE06-D3(BJ)": [-5.9, -7.4, -8.4, -9.2], "ωB97M-V": [-6.3, -7.8, -8.7, -9.4], "spread": [3.8, 3.0, 2.5, 2.2]}}, "reactions": [{"equation": "SiMe₃(NMe₂) → SiMe₃* + NMe₂*, opening one of the face's Si–O bonds", "vibrations": "calculated and estimated", "over_its_transition_state_from_the_bound_molecule": {"log10_prefactor_per_second_at_250_C": 10.4, "arrhenius_activation_energy_eV_at_250_C": {"r²SCAN+rVV10": 1.04, "rev-vdW-DF2": 1.06, "optB88-vdW": 1.19, "HSE06-D3(BJ)": 1.17, "ωB97M-V": 1.04}, "log10_rate_constant_per_second": {"r²SCAN+rVV10": [-2.0, 0.4, 2.0, 3.2], "rev-vdW-DF2": [-2.2, 0.2, 1.9, 3.0], "optB88-vdW": [-3.7, -1.0, 0.8, 2.2], "HSE06-D3(BJ)": [-3.5, -0.8, 1.0, 2.3], "ωB97M-V": [-1.9, 0.4, 2.1, 3.2], "spread": [1.8, 1.4, 1.3, 1.0]}}, "log10_reverse_rate_constant_per_second": {"r²SCAN+rVV10": [-7.5, -3.9, -1.5, 0.3], "rev-vdW-DF2": [-7.1, -3.6, -1.2, 0.5], "optB88-vdW": [-8.4, -4.7, -2.1, -0.3], "HSE06-D3(BJ)": [-8.6, -4.8, -2.2, -0.4], "ωB97M-V": [-7.5, -3.9, -1.5, 0.3], "spread": [1.5, 1.2, 1.0, 0.9]}, "log10_chance_that_a_colliding_molecule_reacts_before_it_leaves": {"r²SCAN+rVV10": [-13.4, -12.3, -11.5, -11.4], "rev-vdW-DF2": [-14.6, -13.2, -12.3, -12.2], "optB88-vdW": [-12.3, -11.4, -10.8, -10.5], "HSE06-D3(BJ)": [-13.7, -12.6, -11.7, -11.3], "ωB97M-V": [-12.6, -11.6, -11.0, -10.9], "spread": [2.3, 1.8, 1.5, 1.7]}, "log10_rate_per_site_per_second_if_it_were_the_only_reaction": {"r²SCAN+rVV10": [-9.1, -8.0, -7.2, -7.1], "rev-vdW-DF2": [-10.2, -8.9, -8.0, -8.0], "optB88-vdW": [-7.9, -7.1, -6.5, -6.2], "HSE06-D3(BJ)": [-9.4, -8.2, -7.5, -7.0], "ωB97M-V": [-8.2, -7.3, -6.7, -6.7], "spread": [2.3, 1.8, 1.5, 1.8]}}, {"equation": "F* + SiMe₃(NMe₂) → NMe₂* + SiMe₃F", "vibrations": "calculated and estimated", "over_its_transition_state_from_the_bound_molecule": {"log10_prefactor_per_second_at_250_C": 10.4, "log10_rate_constant_per_second": {"r²SCAN+rVV10": [-3.0, -0.4, 1.3, 2.6], "rev-vdW-DF2": [-3.4, -0.7, 1.1, 2.4], "optB88-vdW": [-4.1, -1.3, 0.5, 1.9], "HSE06-D3(BJ)": [-4.5, -1.7, 0.3, 1.7], "ωB97M-V": [-3.0, -0.4, 1.3, 2.6], "spread": [1.5, 1.3, 1.0, 0.9]}}, "log10_rate_per_site_per_second_if_it_were_the_only_reaction": {"r²SCAN+rVV10": [-10.1, -8.8, -7.9, -7.3], "rev-vdW-DF2": [-11.3, -9.8, -8.8, -8.0], "optB88-vdW": [-8.3, -7.4, -6.7, -6.2], "HSE06-D3(BJ)": [-10.4, -9.1, -8.2, -7.5], "ωB97M-V": [-9.3, -8.2, -7.4, -6.8], "spread": [3.0, 2.4, 2.1, 1.8]}}]}, "notes_on_the_results": {"doubts": ["This is one patch of 1.5 nm² of one glass, whose sites differ from each other and from other patches'. It has strained small rings, and hollows about 5 Å deep. Its highest filled level lies at its back."]}, "run_times": ["placing of the adsorbate's starts, by geometry alone: 5 s on 4 vCPUs (AMD EPYC).", "relaxations with a learned potential, and not DFT, 2 runs (117 atoms): 1 to 69 s each on one shared H100.", "anneals by molecular dynamics, and relaxations with a learned potential, and not DFT, 3 runs (103 to 117 atoms): 42 to 90 s each on one shared H100.", "search for poses with the learned potential PET-MAD-S 1.6.0 and D3 (117 atoms): 1,927 s on 16 vCPUs (AMD EPYC).", "r²SCAN+rVV10 relaxation, with the learned potential PET-MAD choosing the steps, 13 runs (95 to 117 atoms): 42 to 172 s each on 16 vCPUs (AMD EPYC, Intel Xeon).", "r²SCAN+rVV10 single point, with a search for lower electronic states, 13 runs (95 to 117 atoms): 48 to 283 s each on 16 vCPUs (AMD EPYC, Intel Xeon).", "r²SCAN+rVV10 relaxation of a molecule in the DFT code, with the learned potential PET-MAD choosing the steps, 2 runs (14 to 22 atoms): 24 to 38 s each on 8 vCPUs (AMD EPYC).", "r²SCAN+rVV10 single point of a molecule in the DFT code, with a search for lower electronic states, 2 runs (14 to 22 atoms): 28 to 38 s each on 8 vCPUs (AMD EPYC).", "search for the step's paths with the learned potential PET-MAD and D3(BJ), 2 runs (117 atoms): 2,316 to 2,963 s each on 16 vCPUs (Intel Xeon).", "first guesses at the step's saddles with the learned potential PET-MAD and D3(BJ), 2 runs (117 atoms): 375 to 675 s each on 16 vCPUs (AMD EPYC, Intel Xeon).", "searches for saddles and their ends with a learned potential, and not DFT, 6 runs (117 atoms): 16 to 371 s each on one shared H100.", "turning groups about their bonds, with no energies, 2 runs: 3 s each on 4 vCPUs (AMD EPYC).", "checks of the proposed structures with the learned potential PET-MAD and D3(BJ), 2 runs (117 atoms): 294 to 525 s each on 8 vCPUs (AMD EPYC).", "r²SCAN+rVV10 search for saddles and their ends in the DFT code, with the learned potential PET-MAD choosing the steps, 2 runs (117 atoms): 1,490 to 2,986 s each on 32 vCPUs (Intel Xeon).", "rev-vdW-DF2 single point, with a search for lower electronic states, 3 runs (95 to 117 atoms): 45 to 127 s each on 16 vCPUs (AMD EPYC, Intel Xeon).", "optB88-vdW single point, with a search for lower electronic states, 3 runs (95 to 117 atoms): 38 to 42 s each on 16 vCPUs (AMD EPYC).", "HSE06-D3(BJ) single point, with a search for lower electronic states, 3 runs (95 to 117 atoms): 158 to 246 s each on 16 vCPUs (AMD EPYC).", "ωB97M-V single point, with a search for lower electronic states, 3 runs (95 to 117 atoms): 359 to 831 s each on 16 vCPUs (AMD EPYC).", "rev-vdW-DF2 single point of a molecule in the DFT code, with a search for lower electronic states, 2 runs (14 to 22 atoms): 22 to 26 s each on 8 vCPUs (AMD EPYC).", "optB88-vdW single point of a molecule in the DFT code, with a search for lower electronic states, 2 runs (14 to 22 atoms): 23 to 27 s each on 8 vCPUs (AMD EPYC).", "HSE06-D3(BJ) single point of a molecule in the DFT code, with a search for lower electronic states (22 atoms): 30 s on 16 vCPUs (AMD EPYC).", "ωB97M-V single point of a molecule in the DFT code, with a search for lower electronic states (22 atoms): 68 s on 16 vCPUs (AMD EPYC).", "rev-vdW-DF2 single points on 3 structures in the DFT code, with a search for lower electronic states (117 atoms): 449 s on 16 vCPUs (Intel Xeon).", "optB88-vdW single points on 3 structures in the DFT code, with a search for lower electronic states (117 atoms): 117 s on 16 vCPUs (AMD EPYC).", "HSE06-D3(BJ) single points on 3 structures in the DFT code, with a search for lower electronic states (117 atoms): 2,028 s on 16 vCPUs (Intel Xeon).", "ωB97M-V single points on 3 structures in the DFT code, with a search for lower electronic states (117 atoms): 1,553 s on 16 vCPUs (AMD EPYC).", "HSE06-D3(BJ) single point of a molecule in the DFT code, with a search for lower electronic states (14 atoms): 30 s on 8 vCPUs (AMD EPYC).", "ωB97M-V single point of a molecule in the DFT code, with a search for lower electronic states (14 atoms): 71 s on 8 vCPUs (AMD EPYC).", "rev-vdW-DF2 single points on 4 structures in the DFT code, with a search for lower electronic states (117 atoms): 154 s on 16 vCPUs (AMD EPYC).", "optB88-vdW single points on 4 structures in the DFT code, with a search for lower electronic states (117 atoms): 189 s on 16 vCPUs (AMD EPYC).", "HSE06-D3(BJ) single points on 4 structures in the DFT code, with a search for lower electronic states (117 atoms): 1,004 s on 16 vCPUs (AMD EPYC).", "ωB97M-V single points on 4 structures in the DFT code, with a search for lower electronic states (117 atoms): 2,393 s on 16 vCPUs (AMD EPYC).", "r²SCAN+rVV10 force constants by finite differences in the DFT code, 10 runs (95 to 117 atoms): 279 to 2,740 s each on 16 vCPUs (AMD EPYC, Intel Xeon).", "r²SCAN+rVV10 force constants by finite differences in the DFT code (22 atoms): 1,966 s on 8 vCPUs (AMD EPYC).", "r²SCAN+rVV10 search for saddles and their ends in the DFT code, with the learned potential PET-MAD choosing the steps (117 atoms): 873 s on 16 vCPUs (AMD EPYC)."]}